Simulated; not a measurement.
{"formula": "Ca4Mn3TiO10", "space_group": "P1", "property": "band gap", "method": {"name": "HSE06, without phonons or spin–orbit coupling", "program": "dft", "known_error": "In our tests HSE06 and r²SCAN disagreed on which magnets are half-metals, as on Co₂MnSi and Co₂FeSi, and we have no test of one spin's gap against measurement."}, "notes": ["HSE06 exaggerates a metal's splitting of the spins, and can make a half-metal of one that really has no such gap, or no moments.", "The calculation keeps the crystal's symmetry, so it could miss a gap that needs orbitals or charges to order, or atoms to pair.", "The remaining notes are on the crystal's structure and ground state.", "r²SCAN+U can choose the wrong magnetic order, or give one to a crystal that really has none."], "caution": "The crystal's structure or ground state is in some doubt; see the notes after the results.", "structure": {"cell": {"a": 7.69, "b": 7.69, "c": 7.881, "alpha": 91.25, "beta": 89.75, "gamma": 90.34}, "sites": [["Ca", "1a", 0, 0, 0], ["Ca", "1a", 0.0145, 0.4772, 0.9782], ["Ca", "1a", 0.0312, 0.4864, 0.5105], ["Ca", "1a", 0.0641, 0.9954, 0.5767], ["Ca", "1a", 0.5691, 0.9946, 0.56], ["Ca", "1a", 0.5796, 0.4888, 0.9696], ["Ca", "1a", 0.5747, 0.0076, -0.009], ["Ca", "1a", 0.572, 0.5024, 0.5346], ["Mn", "1a", 0.3059, 0.7494, 0.8021], ["Mn", "1a", 0.3133, 0.2499, 0.7975], ["Mn", "1a", 0.7933, 0.7435, 0.2705], ["Mn", "1a", 0.8072, 0.2442, 0.7492], ["Mn", "1a", 0.8074, 0.7393, 0.7741], ["Mn", "1a", 0.8077, 0.2416, 0.262], ["Ti", "1a", 0.2894, 0.2436, 0.2606], ["Ti", "1a", 0.3037, 0.807, 0.2921], ["O", "1a", 0.0574, 0.7703, 0.766], ["O", "1a", 0.0595, 0.2236, 0.7878], ["O", "1a", 0.0723, 0.2494, 0.1864], ["O", "1a", 0.0865, 0.75, 0.3719], ["O", "1a", 0.2894, 0.5035, 0.8452], ["O", "1a", 0.306, 0.8303, 0.0667], ["O", "1a", 0.3136, 0.0368, 0.3823], ["O", "1a", 0.3114, 0.4187, 0.4121], ["O", "1a", 0.3344, 0.9955, 0.7496], ["O", "1a", 0.4169, 0.2493, 0.069], ["O", "1a", 0.5149, 0.7464, 0.3726], ["O", "1a", 0.5555, 0.72, 0.7529], ["O", "1a", 0.5568, 0.2683, 0.72], ["O", "1a", 0.7859, 0.9869, 0.7772], ["O", "1a", 0.7789, 0.2742, 0.0152], ["O", "1a", 0.7695, 1.0002, 0.2172], ["O", "1a", 0.7908, 0.4862, 0.3268], ["O", "1a", 0.8079, 0.6999, 0.0224], ["O", "1a", 0.8486, 0.1934, 0.4959], ["O", "1a", 0.8291, 0.4978, 0.7243]], "relaxed_in": "r²SCAN+U (U = 1.7 eV on Mn and 1.4 eV on Ti)", "starting_structure": "a calculated one from the Materials Project"}, "values": {"band_gap_eV": 0.0, "gap_of_one_spin_eV": 2.8, "sizes_of_the_largest_moments_within_atomic_spheres_μB": {"Mn": 3.92}}, "ground_state": {"method": "r²SCAN+U", "program": "dft", "energy_above_hull_meV_per_atom": 94, "band_gap_eV": 0.0, "magnetic_order": "ferrimagnetic", "kind_of_order_is_decided_in_this_method": false}, "notes_on_the_results": {"notes": ["It is a half-metal in HSE06: the minority spin has a gap of 2.80 eV, with the Fermi level about 1.4 eV above the gap's lower edge.", "In r²SCAN+U it is a half-metal too.", "The remaining notes are on the crystal's structure and ground state.", "Started from a learned potential's guess instead, DFT relaxes the crystal into another form, with space group Pm and 12.93 Å³ per atom, which is 4 meV per atom lower.", "The crystal comes out as a metal with its U, which suits insulators: a U favours moments, and an order of charges or orbitals that would open a gap can be missed."]}, "run_times": {"this_property": ["HSE06 single point with band energies, 2 runs (36 atoms, 36 k-points, bands at 7 k-points, spin-polarised): 2.8 to 3.2 min each on 32 vCPUs (AMD EPYC).", "PBEsol+U single point, 2 runs (36 atoms, 8 k-points, spin-polarised): 34 to 41 s each on 4 vCPUs.", "PBEsol+U search for the lowest filling of the orbitals (36 atoms, 8 k-points, spin-polarised, light settings): 53 s on 4 vCPUs (Intel Xeon).", "Together these used 3.3 vCPU-hours."]}}